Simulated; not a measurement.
{"formula": "CaIrSn", "space_group": "P-62m", "property": "Bader charges", "method": {"name": "r²SCAN, with Bader's analysis of the density", "program": "our DFT code", "known_error": "In our tests on over 100 crystals, our DFT code's and VASP's mean charges of an element differed by 0.01 e in the median, and by about 0.3 e at most, in perchlorates, where our DFT code's match a calculation with all the electrons."}, "notes": ["Sites are numbered by element in the order of the structure's list, and are given only where an element's atoms differ by 0.05 e or more.", "A Bader charge is not an oxidation state: in a salt it's usually smaller, and in an alloy it also counts how the atoms share the space.", "Our own script averages the atoms' charges, and gives any maximum of the density on a bond between two like atoms of a non-metal or metalloid to those atoms.", "Electrons between the atoms, as in an electride, count as an atom's unless the density has a maximum there.", "The values leave out spin–orbit coupling."], "structure": {"cell": {"a": 7.208, "c": 4.278}, "sites": [["Ca", "3f", 0.4119, 0, 0], ["Ir", "1a", 0, 0, 0], ["Ir", "2d", "1/3", "2/3", 0.5], ["Sn", "3g", 0.7466, 0, 0.5]], "relaxed_in": "r²SCAN", "starting_structure": "a calculated one from the Alexandria database"}, "values": {"mean_charges_e": {"Ca": 1.37, "Ir": -1.6, "Sn": 0.23}, "charges_of_unlike_sites_e": {"Ir1": -1.55, "Ir2": -1.63}, "mean_basin_volumes_Å3": {"Ca": 13.0, "Ir": 28.9, "Sn": 22.2}}, "ground_state": {"method": "r²SCAN", "program": "our DFT code", "energy_above_hull_meV_per_atom": 42, "magnetic_order": "none"}, "notes_on_the_results": {"notes": ["The remaining notes are on the crystal's structure and ground state.", "Another structure of this formula, one from OQMD in space group Pnma, lies 40 meV per atom below the crystal."]}, "run_times": {"this_property": ["Our DFT code, r²SCAN single point with Bader charges (9 atoms, 588 k-points): 39 s on 4 vCPUs (Intel Xeon)."]}}